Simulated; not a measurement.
{"material": "amorphous SiO₂/largely crystalline HfO₂ with an oxide layer of 75% Be and 25% Ga", "family": "dipole layers between amorphous silica and largely crystalline hafnia", "design": {"dopant": "Ga", "codopant": "Be", "share": 75}, "added_cations_1e14_per_cm2": {"Be": 5.44, "Ga": 1.81}, "method": "Learned potentials made this structure. NEP89 quenched the two films, and PET-MAD relaxed them, and then, with every mass set to 25 u, melted the middle of the stack at 5000 K, held it at 3200 K for 4.5 ps, cooled it to 1400 K in 9 ps and then to 100 K, and relaxed it. r²SCAN at 500 eV (PAW, Γ point, dipole correction) then relaxed it for up to 12 steps, towards 0.12 eV/Å. Atoms tagged 0 stayed where the potentials put them, and those tagged 2 moved as one body. The undoped stacks' and crystalline oxides' values were calculated beforehand in the DFT code, with the same PAW files. A threshold shift is the vacuum step of a blank, which is the same stack with a layer of HfO₂, less this stack's.", "check_against_measurements": "This method missed its check: for six elements, differences between mean shifts were 0.32 V off, where 0.25 was allowed and predicting no change gives 0.44. That supports a large change's direction, and not its size. The other quantities are unchecked. No measured shift was compared for Be. No measured shift was compared for Ga.", "limits": "There is no silicon channel, gate metal or fixed charge, and the layer was put at the interface by hand. The potentials have no explicit long-range electrostatics. PET-MAD's energies favour large dipoles more than r²SCAN's do, so it probably exaggerates differences between layers. The slab's free faces can set its gap. The melt's height is fixed by an assumed volume for each oxide, which the added thickness mostly repeats.", "note": "This is one small glass. Its step scatters from glass to glass by 0.6 to 1.2 V, depending on the layer, so only the mean of many is a prediction. A state's shares are as the DFT code divides it among the atoms, and another division would give other shares.", "zero_of_the_shifts": "The blank only adds HfO₂ to HfO₂, which should shift nothing, yet its vacuum step lies 0.26 ± 0.05 V from that of the stack with no layer, for an unknown cause. So the zero of these shifts is unsure by about that much, and those from the blank were mostly more negative than the measured ones.", "threshold_shift_of_all_cells_V": {"mean": 0.144, "standard_error": 0.078, "cells": 127, "mean_from_the_stack_with_no_layer": 0.412}, "r2SCAN": {"vacuum_step_hafnia_less_silica_eV": -3.098, "slab_gap_eV": 3.492, "highest_filled_state_shares": {"Si": 0.02, "O": 0.93, "Hf": 0.0, "Ga": 0.0, "Be": 0.05}, "lowest_empty_state_shares": {"Si": 0.0, "O": 0.39, "Hf": 0.6, "Ga": 0.0, "Be": 0.0}, "threshold_shift_V": 1.165, "largest_force_left_eV_per_angstrom": 0.097, "dopants": {"Be": {"effective_coordination_number": 2.94, "oxygen_bond_angstrom": 1.542, "share_of_its_oxygens_on_Si": 0.5, "share_of_its_oxygens_on_Hf": 0.5}, "Ga": {"effective_coordination_number": 4.11, "oxygen_bond_angstrom": 1.868, "share_of_its_oxygens_on_Si": 0.33, "share_of_its_oxygens_on_Hf": 0.78}}, "Si_O_Si_bridges": 43, "oxygens_on_one_Si": 11, "O_O_bonds": 0}, "structure_from_the_learned_potentials": {"cell_angstrom": [10.5, 10.5, 28.0], "elements": "Si O O O O Si Si O O O Si O Si O O Si Si O Si Si O O O O O O O Si O O Si O O O O O O O Si O Si Si O O Si O Si O O O O Si O O O O Si O O O Si O O Si O O Si O O Si Si Si O Hf Hf O O O O O O O O Hf O Hf O O O O O Hf O Hf O Hf O O O O O Hf Hf O O Hf Hf O O O O O Hf Hf O O O O Hf Hf O O O O Hf Hf O O O O Hf Hf O O Hf Hf O Hf Hf O O O Hf O O Ga O Be O Be Ga O O Be Be O Be O O Be O", "tags": "00000101101101110010101010110010110000110110010101101101111000011010010022122212111111222121212112212111221211122211112212211211122222211221221111111111111111111", "positions_angstrom": [[2.89, 8.423, 6.025], [7.888, 6.806, 6.373], [8.286, 2.009, 7.351], [9.665, 8.575, 5.877], [4.387, 8.602, 5.449], [8.212, 0.389, 14.159], [6.776, 9.222, 8.906], [3.746, 2.543, 10.377], [1.257, 9.927, 14.709], [8.072, 8.752, 8.042], [1.33, 8.621, 13.675], [10.44, 6.07, 10.701], [1.938, 3.24, 7.092], [7.28, 10.346, 9.953], [6.611, 4.489, 13.081], [9.261, 5.195, 10.06], [1.843, 8.073, 8.566], [3.144, 2.26, 6.612], [6.44, 5.054, 11.52], [1.388, 6.0, 6.566], [6.058, 1.802, 10.897], [4.971, 0.527, 5.859], [3.978, 0.674, 12.626], [1.742, 9.541, 5.667], [9.679, 3.66, 9.869], [8.966, 5.626, 8.561], [5.475, 4.156, 10.637], [0.393, 0.745, 15.013], [0.643, 9.047, 8.024], [0.4, 2.81, 6.787], [10.158, 2.179, 10.219], [2.182, 4.626, 6.329], [5.052, 8.968, 11.833], [8.294, 9.34, 14.723], [7.006, 9.18, 5.614], [5.868, 2.868, 6.304], [1.496, 6.551, 8.098], [10.315, 5.756, 6.269], [4.017, 9.56, 12.9], [6.28, 7.982, 9.804], [8.16, 8.385, 6.448], [7.435, 0.895, 11.173], [8.911, 1.56, 11.056], [10.125, 0.452, 6.397], [8.85, 5.644, 6.938], [1.14, 2.392, 10.9], [0.329, 9.528, 6.487], [1.987, 7.686, 10.165], [4.987, 1.571, 8.363], [9.749, 0.926, 13.874], [1.695, 7.482, 14.847], [9.874, 1.693, 7.369], [2.514, 9.012, 12.657], [7.611, 8.124, 12.074], [2.157, 7.042, 5.589], [5.636, 6.427, 11.784], [6.174, 7.898, 11.416], [2.329, 4.898, 10.742], [7.944, 5.295, 10.988], [5.635, 9.435, 7.779], [4.702, 1.822, 6.77], [6.578, 3.609, 8.665], [3.113, 8.473, 7.642], [1.522, 6.311, 11.045], [10.406, 8.419, 12.989], [1.97, 3.516, 8.676], [2.307, 3.366, 10.237], [10.328, 1.296, 8.853], [8.047, 4.34, 6.473], [5.436, 2.782, 9.614], [7.188, 3.207, 7.195], [5.518, 9.542, 6.166], [3.407, 2.304, 20.723], [10.406, 0.833, 22.116], [1.875, 7.811, 16.846], [6.902, 2.303, 20.728], [5.151, 4.791, 22.493], [5.157, 7.232, 22.544], [6.755, 8.773, 16.983], [5.158, 10.04, 22.489], [1.486, 6.151, 18.016], [5.429, 3.986, 15.146], [8.621, 8.869, 18.844], [3.2, 10.337, 18.494], [3.352, 3.933, 16.867], [10.4, 4.89, 18.452], [10.403, 4.831, 20.536], [10.401, 7.555, 20.731], [10.411, 10.082, 20.532], [3.699, 1.61, 17.835], [1.659, 10.037, 22.487], [7.292, 4.896, 15.079], [3.404, 4.832, 20.537], [3.485, 5.23, 18.394], [10.404, 2.306, 20.73], [6.944, 5.039, 18.43], [1.661, 8.887, 18.794], [3.404, 7.552, 20.733], [8.652, 4.791, 22.492], [7.585, 1.323, 15.312], [6.909, 7.55, 20.725], [1.891, 2.528, 17.193], [8.434, 7.684, 16.566], [3.699, 6.893, 17.082], [1.658, 1.979, 22.54], [3.407, 0.833, 22.114], [5.11, 2.683, 16.746], [8.65, 7.235, 22.551], [10.338, 8.456, 16.882], [8.729, 0.88, 18.488], [8.888, 6.14, 17.878], [3.41, 10.077, 20.533], [6.905, 6.085, 22.12], [8.653, 3.421, 21.018], [7.046, 3.716, 16.89], [1.687, 6.479, 12.623], [5.33, 6.3, 18.86], [1.426, 1.952, 15.306], [6.903, 0.835, 22.119], [8.654, 8.671, 21.016], [5.065, 9.194, 18.828], [1.652, 4.787, 22.492], [8.658, 10.044, 22.484], [5.191, 3.79, 18.736], [8.47, 2.188, 16.907], [1.654, 8.668, 21.016], [4.452, 9.311, 14.417], [4.326, 1.294, 15.345], [6.692, 6.251, 16.644], [5.152, 1.984, 22.546], [5.153, 3.423, 21.018], [5.157, 8.669, 21.017], [1.648, 7.23, 22.546], [6.905, 10.081, 20.535], [10.4, 6.083, 22.121], [6.991, 10.174, 18.473], [1.708, 3.753, 18.917], [1.655, 3.421, 21.016], [3.401, 6.083, 22.123], [7.369, 0.458, 12.744], [8.652, 1.984, 22.545], [6.906, 4.828, 20.537], [10.306, 10.061, 18.273], [8.63, 3.736, 18.915], [3.187, 9.504, 16.686], [5.352, 7.607, 17.517], [4.352, 2.903, 13.017], [10.339, 4.075, 15.432], [8.418, 6.688, 14.763], [3.993, 10.23, 15.503], [8.723, 8.029, 13.443], [1.383, 0.904, 18.36], [8.856, 3.725, 15.163], [5.291, 3.83, 13.652], [4.429, 1.961, 11.763], [0.811, 5.027, 14.942], [1.412, 6.043, 14.067], [6.434, 1.347, 17.599], [10.035, 0.657, 16.432], [4.108, 1.644, 13.862], [10.445, 3.443, 17.006]]}, "structure_after_r2SCAN": {"cell_angstrom": [10.5, 10.5, 28.0], "elements": "Si O O O O Si Si O O O Si O Si O O Si Si O Si Si O O O O O O O Si O O Si O O O O O O O Si O Si Si O O Si O Si O O O O Si O O O O Si O O O Si O O Si O O Si O O Si Si Si O Hf Hf O O O O O O O O Hf O Hf O O O O O Hf O Hf O Hf O O O O O Hf Hf O O Hf Hf O O O O O Hf Hf O O O O Hf Hf O O O O Hf Hf O O O O Hf Hf O O Hf Hf O Hf Hf O O O Hf O O Ga O Be O Be Ga O O Be Be O Be O O Be O", "tags": "00000101101101110010101010110010110000110110010101101101111000011010010022122212111111222121212112212111221211122211112212211211122222211221221111111111111111111", "positions_angstrom": [[2.89, 8.423, 6.025], [7.888, 6.806, 6.373], [8.286, 2.009, 7.351], [9.665, 8.575, 5.877], [4.387, 8.602, 5.449], [8.061, 0.646, 14.109], [6.776, 9.222, 8.906], [3.727, 2.586, 10.342], [1.05, 10.245, 14.647], [8.072, 8.752, 8.042], [1.148, 8.942, 13.624], [10.398, 6.094, 10.727], [1.938, 3.24, 7.092], [7.223, 10.373, 9.948], [6.526, 4.622, 13.015], [9.227, 5.221, 10.065], [1.843, 8.073, 8.566], [3.144, 2.26, 6.612], [6.365, 5.15, 11.435], [1.388, 6.0, 6.566], [6.035, 1.884, 10.862], [4.971, 0.527, 5.859], [3.94, 0.817, 12.58], [1.742, 9.541, 5.667], [9.625, 3.672, 9.925], [8.966, 5.626, 8.561], [5.414, 4.239, 10.556], [0.216, 1.092, 14.934], [0.643, 9.047, 8.024], [0.4, 2.81, 6.787], [10.14, 2.188, 10.212], [2.182, 4.626, 6.329], [4.862, 9.018, 11.802], [8.196, 9.601, 14.695], [7.006, 9.18, 5.614], [5.868, 2.868, 6.304], [1.496, 6.551, 8.098], [10.315, 5.756, 6.269], [3.892, 9.712, 12.864], [6.222, 8.011, 9.803], [8.16, 8.385, 6.448], [7.39, 0.955, 11.122], [8.896, 1.54, 11.037], [10.125, 0.452, 6.397], [8.85, 5.644, 6.938], [1.118, 2.409, 10.901], [0.329, 9.528, 6.487], [1.97, 7.7, 10.168], [4.987, 1.571, 8.363], [9.567, 1.238, 13.803], [1.474, 7.794, 14.785], [9.874, 1.693, 7.369], [2.356, 9.256, 12.625], [7.412, 8.274, 12.106], [2.157, 7.042, 5.589], [5.518, 6.495, 11.743], [6.017, 7.98, 11.396], [2.278, 4.919, 10.757], [7.88, 5.396, 10.95], [5.635, 9.435, 7.779], [4.702, 1.822, 6.77], [6.578, 3.609, 8.665], [3.113, 8.473, 7.642], [1.485, 6.343, 11.048], [10.265, 8.662, 12.889], [1.97, 3.516, 8.676], [2.279, 3.392, 10.235], [10.328, 1.296, 8.853], [8.047, 4.34, 6.473], [5.405, 2.818, 9.566], [7.188, 3.207, 7.195], [5.518, 9.542, 6.166], [3.152, 2.788, 20.614], [10.151, 1.318, 22.007], [1.622, 8.217, 16.758], [6.647, 2.788, 20.618], [4.896, 5.275, 22.384], [4.902, 7.716, 22.434], [6.507, 9.192, 16.876], [4.903, 10.525, 22.38], [1.239, 6.578, 17.932], [5.185, 4.355, 15.034], [8.366, 9.308, 18.749], [2.957, 10.763, 18.379], [3.116, 4.344, 16.757], [10.143, 5.31, 18.337], [10.148, 5.316, 20.427], [10.146, 8.039, 20.621], [10.157, 10.567, 20.422], [3.451, 2.034, 17.727], [1.404, 10.522, 22.378], [7.08, 5.228, 14.962], [3.149, 5.316, 20.428], [3.243, 5.647, 18.275], [10.149, 2.79, 20.62], [6.699, 5.465, 18.308], [1.419, 9.328, 18.702], [3.15, 8.037, 20.624], [8.397, 5.275, 22.382], [7.396, 1.584, 15.24], [6.654, 8.035, 20.615], [1.642, 2.951, 17.093], [8.189, 8.098, 16.438], [3.453, 7.297, 16.983], [1.404, 2.464, 22.43], [3.152, 1.318, 22.005], [4.865, 3.073, 16.631], [8.396, 7.72, 22.442], [10.098, 8.841, 16.818], [8.493, 1.294, 18.373], [8.638, 6.547, 17.764], [3.156, 10.562, 20.423], [6.65, 6.569, 22.011], [8.398, 3.905, 20.909], [6.825, 4.118, 16.774], [1.652, 6.567, 12.615], [5.09, 6.734, 18.752], [1.24, 2.303, 15.22], [6.648, 1.32, 22.009], [8.399, 9.155, 20.906], [4.822, 9.632, 18.732], [1.397, 5.272, 22.382], [8.404, 10.528, 22.374], [4.948, 4.224, 18.624], [8.228, 2.568, 16.78], [1.399, 9.153, 20.906], [4.295, 9.512, 14.402], [4.192, 1.56, 15.274], [6.435, 6.658, 16.522], [4.897, 2.468, 22.437], [4.899, 3.907, 20.909], [4.902, 9.153, 20.908], [1.393, 7.714, 22.436], [6.65, 10.565, 20.426], [10.145, 6.568, 22.012], [6.741, 10.6, 18.364], [1.464, 4.194, 18.81], [1.4, 3.906, 20.907], [3.147, 6.567, 22.014], [7.238, 0.582, 12.706], [8.398, 2.468, 22.436], [6.651, 5.313, 20.427], [10.068, 10.48, 18.167], [8.375, 4.192, 18.835], [2.964, 9.887, 16.601], [5.12, 8.0, 17.367], [4.305, 3.058, 12.926], [10.101, 4.414, 15.359], [8.252, 6.973, 14.713], [3.847, 10.513, 15.43], [8.602, 8.272, 13.38], [1.146, 1.334, 18.265], [8.636, 4.039, 15.061], [5.156, 4.062, 13.554], [4.425, 2.071, 11.707], [0.626, 5.343, 14.963], [1.263, 6.315, 14.05], [6.207, 1.787, 17.515], [9.843, 1.026, 16.34], [4.038, 1.835, 13.775], [10.176, 3.805, 16.942]]}, "run_times": ["melt and quench of 2 cells with the learned potential PET-MAD, 64 runs (161 atoms): 1,880 to 5,848 s each on 4 vCPUs (AMD EPYC, Intel Xeon).", "r²SCAN relaxation, 127 runs (161 atoms): 128 to 845 s each on 16 vCPUs (AMD EPYC, Intel Xeon).", "HSE06 single point, 4 runs (161 atoms): 317 to 617 s each on 16 vCPUs (AMD EPYC)."]}